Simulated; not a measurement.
{"formula": "Er3NiGaS7", "space_group": "P6_3", "property": "band gap", "method": {"name": "HSE06, without phonons or spin–orbit coupling", "program": "our DFT code", "known_error": "In our tests on 44 magnetic insulators of 3d metals, HSE06 missed the measured gap, mostly an edge of absorption, by 0.7 eV on average, and was usually too wide."}, "notes": ["Real 4f levels can lie within the gap, and absorb light below it.", "HSE06 can open a false gap in a magnetic chalcogenide, pnictide or intermetallic compound of V, Cr, Fe, Co or Ni that is really a metal, or make a real gap far too wide: in one of our tests three times the measured one.", "Excitations within a partly filled d shell can absorb light far below this gap.", "The remaining notes are on the crystal's structure and ground state.", "Er is calculated as trivalent, with its 4f electrons held in the core, so their moment and levels are left out. Its PAW file is pslibrary's, regenerated with an added f projector that was set by agreement with VASP.", "r²SCAN can choose the wrong magnetic order, or give one to a crystal that really has none."], "values": {"band_gap_eV": 2.84, "gap_type": "indirect", "valence_top_at": "Γ", "conduction_bottom_at": "L", "least_direct_gap_eV": 2.96, "least_direct_gap_at": "Γ"}, "structure": {"cell": {"a": 9.484, "c": 6.123}, "sites": [["Er", "6c", 0.1559, 0.3766, 0], ["Ni", "2a", 0, 0, 0.3358], ["Ga", "2b", "1/3", "2/3", 0.4273], ["S", "2b", "1/3", "2/3", 0.7933], ["S", "6c", 0.087, 0.567, 0.2671], ["S", "6c", 0.1027, 0.2336, 0.5962]], "relaxed_in": "r²SCAN", "starting_structure": "a calculated one from the Materials Project"}, "ground_state": {"method": "r²SCAN", "program": "our DFT code", "energy_above_hull_meV_per_atom": 14, "band_gap_eV": 1.59, "magnetic_order_without_4f_moments": "antiferromagnetic"}, "run_times": {"this_property": ["Our DFT code, HSE06 single point with band energies (24 atoms, 36 k-points, bands at 4 k-points, spin-polarised): 18 min on 16 vCPUs (AMD EPYC)."]}}